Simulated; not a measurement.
{"material": "Au(001) on SrF₂(111) (fluorite structure)", "family": "metal films on oxides and halides", "design": {"metal": "Au(001)", "substrate": "SrF2(111)"}, "interface": "Au(001) on SrF₂(111) (fluorite structure)", "metal_structure": "fcc", "model": "A clean film on a clean face, at 0 K. It is strained to a common cell with at least six of its atoms to a layer, and never to a smaller one or a multiple of that, even where the two lattices match, so it usually meets the face at many different sites. The work of adhesion is the work to part them, or twice the metal's surface energy if that is less. The contact angle follows from it by the Young–Dupré equation.", "method": "r²SCAN+rVV10 with PAW at 450 eV, in the DFT code. The learned potential PET-MAD searched for the face's reconstruction and the film's placing, and DFT relaxed the lowest that it found, with the ceramic's lower half held and the film's outer layers rigid. There is no dipole correction. Each material's crystal and surface energy, and an insulator's band edges, were calculated once beforehand, and aren't among this design's timed runs.", "check_against_measurements": {"summary": "The work of adhesion was compared with published wetting, mostly read at second hand (Harding 1970, Ogino 1973, Li 1992, Gladkikh 2015, and others). Nearly all is of liquid drops, whose works were divided by 0.78, the median ratio of the liquids' measured tensions to the calculated surface energies. On 46 pairs, changes were 0.73 J/m² off, against 0.84 for predicting none, but changes of substrate alone were no better than predicting none, and Fe, Co and Ni on silica came out about 1 J/m² too low. So the least change is supported only for a change of metal. A single contact angle, fitted to all pairs, does better, at 0.60. Pairs that reacted in the laboratory were left out, though some are allowed here, such as Ti on MgO. The angle was not scored, and the height and the barrier are unchecked. Three pairs that were found later, on Y₂O₃ and BaTiO₃, were missed by 0.4 to 0.6 J/m², and leave those figures nearly as they are. Only 16 of the listed crystals were compared, so the rest are unchecked, as are films of Sb, Bi and compounds.", "properties": {"work of adhesion": {"bar": "missed, with an error in a change of 0.73 J/m² where at most 0.45 was allowed, and 73% of signs right where 80% were needed", "least_change_taken_as_resolved": "0.8 J/m²"}}, "failed": {"a work of adhesion's change between two substrates": "an error in a change of 0.68 J/m², against a bar of 0.45 and 0.60 for predicting no change"}}, "known_limit": "The work to part is the strained film's, while the metal's surface energy is the unstrained one. The contact angle, the cap on the work of adhesion and any interface energy therefore mix the two, and may be biased where the strain changes the film's area by over 5%, as it does in this cell. The size of that bias wasn't calculated.", "work_of_adhesion_J_per_m2": 0.45, "work_to_part_J_per_m2": 0.45, "work_to_part_before_sides_relax_J_per_m2": 0.45, "work_to_part_by_PET_MAD_J_per_m2": 0.16, "given_back_as_sides_relax_J_per_m2": {"film": 0.0, "ceramic": 0.0}, "contact_angle_degrees": 133, "metal_surface_energy_J_per_m2": 1.39, "ceramic_surface_energy_mean_of_both_faces_J_per_m2": 0.53, "first_layer_above_highest_ceramic_atom_angstrom": 2.68, "first_layer_to_nearest_ceramic_atom": {"Au–F": {"least_angstrom": 2.65, "mean_angstrom": 3.11, "film_atoms": 15, "film_atoms_near_the_least": 6, "near_means_within_angstrom": 0.35}, "Au–Sr": {"least_angstrom": 3.56, "mean_angstrom": 3.82, "film_atoms": 15, "film_atoms_near_the_least": 9, "near_means_within_angstrom": 0.35}}, "in_the_top_angstrom_of_a_cell_of_the_bare_face": "1 F and 1 Sr", "area_angstrom2": 115.1, "film_principal_strains": [-0.0262, -0.0629], "angle_as_laid_between_film_shortest_in_plane_bond_and_face_shortest_repeat_degrees": 0.0, "k_mesh": [3, 2, 1], "electron_barrier_with_HSE06_edges_eV": 4.46, "ceramic_HSE06_gap_on_its_mesh_eV": 9.11, "barrier_range_over_the_middle_atoms_eV": 0.04, "barrier_definition": "The bulk's HSE06 conduction edge, lined up on the electrostatic potential at the slab's middle atoms, less the slab's r²SCAN+rVV10 Fermi level. The range is the span of those atoms' line-ups. That span is between single sites of a thin, relaxed slab, and isn't the mean's error. In 173 test designs the innermost atoms alone moved the mean by at most about 0.25 eV.", "bulk_HSE06_and_r2SCAN_edges_seconds_on_16_CPUs": 8, "structure_relaxed_by_PET_MAD": {"cell_angstrom": [[8.151, 0.0, 0.0], [0.0, 14.117, 0.0], [0.0, 0.0, 28.552]], "elements": ["F", "F", "F", "F", "F", "F", "F", "F", "Sr", "Sr", "Sr", "Sr", "Sr", "Sr", "Sr", "Sr", "F", "F", "F", "F", "F", "F", "F", "F", "F", "F", "F", "F", "F", "F", "F", "F", "Sr", "Sr", "Sr", "Sr", "Sr", "Sr", "Sr", "Sr", "F", "F", "F", "F", "F", "F", "F", "F", "F", "F", "F", "F", "F", "F", "F", "F", "Sr", "Sr", "Sr", "Sr", "Sr", "Sr", "Sr", "Sr", "F", "F", "F", "F", "F", "F", "F", "F", "Au", "Au", "Au", "Au", "Au", "Au", "Au", "Au", "Au", "Au", "Au", "Au", "Au", "Au", "Au", "Au", "Au", "Au", "Au", "Au", "Au", "Au", "Au", "Au", "Au", "Au", "Au", "Au", "Au", "Au", "Au", "Au", "Au", "Au", "Au", "Au", "Au", "Au", "Au", "Au", "Au", "Au", "Au", "Au", "Au", "Au", "Au", "Au", "Au", "Au", "Au", "Au", "Au", "Au", "Au", "Au", "Au", "Au", "Au", "Au"], "positions_angstrom": [[4.082, 9.411, 5.5], [6.12, 12.94, 5.5], [4.082, 2.352, 5.5], [6.12, 5.882, 5.5], [0.007, 9.411, 5.5], [2.044, 12.94, 5.5], [0.007, 2.352, 5.5], [2.044, 5.882, 5.5], [2.042, 8.235, 6.324], [4.08, 11.764, 6.324], [2.042, 1.176, 6.324], [4.08, 4.706, 6.324], [6.117, 8.235, 6.324], [0.004, 11.764, 6.324], [6.117, 1.176, 6.324], [0.004, 4.706, 6.324], [0.005, 7.059, 7.172], [2.043, 10.589, 7.172], [0.005, 0.001, 7.172], [2.043, 3.53, 7.172], [4.081, 7.059, 7.172], [6.118, 10.589, 7.172], [4.081, 0.001, 7.172], [6.118, 3.53, 7.172], [2.039, 8.234, 8.812], [4.077, 11.764, 8.812], [2.039, 1.176, 8.812], [4.077, 4.705, 8.812], [6.114, 8.234, 8.812], [0.002, 11.764, 8.812], [6.114, 1.176, 8.812], [0.002, 4.705, 8.812], [0.0, 7.059, 9.662], [2.038, 10.588, 9.662], [0.0, 0.0, 9.662], [2.038, 3.529, 9.662], [4.075, 7.059, 9.662], [6.113, 10.588, 9.662], [4.075, 0.0, 9.662], [6.113, 3.529, 9.662], [4.076, 9.409, 10.521], [6.113, 12.94, 10.52], [4.076, 2.352, 10.519], [6.114, 5.885, 10.519], [0.001, 9.412, 10.523], [2.039, 12.94, 10.521], [0.001, 2.358, 10.518], [2.039, 5.884, 10.519], [0.003, 7.059, 12.161], [2.047, 10.578, 12.164], [0.002, 14.122, 12.159], [2.044, 3.536, 12.16], [4.077, 7.059, 12.166], [6.106, 10.578, 12.164], [4.075, 14.114, 12.164], [6.109, 3.537, 12.16], [4.075, 9.413, 13.013], [6.115, 12.94, 13.01], [4.076, 2.346, 13.004], [6.113, 5.883, 13.004], [8.151, 9.415, 13.014], [2.034, 12.941, 13.013], [8.15, 2.358, 13.005], [2.039, 5.88, 13.004], [2.035, 8.224, 13.826], [4.077, 11.765, 13.822], [2.032, 1.187, 13.804], [4.079, 4.707, 13.821], [6.119, 8.226, 13.824], [0.001, 11.758, 13.778], [6.12, 1.184, 13.796], [0.001, 4.714, 13.806], [9.542, 19.015, 16.531], [9.545, 16.194, 16.511], [9.546, 13.372, 16.554], [9.547, 10.56, 16.502], [9.543, 21.848, 16.509], [6.825, 19.013, 16.526], [6.825, 16.193, 16.516], [6.829, 13.374, 16.546], [6.827, 10.56, 16.504], [6.826, 21.847, 16.511], [12.258, 19.033, 16.51], [12.26, 16.202, 16.573], [12.262, 13.391, 16.502], [12.262, 10.561, 16.531], [12.26, 21.86, 16.512], [10.896, 20.44, 18.747], [10.894, 17.619, 18.761], [10.897, 14.786, 18.773], [10.9, 11.964, 18.76], [10.897, 9.145, 18.755], [8.178, 20.44, 18.746], [8.179, 17.604, 18.754], [8.181, 14.79, 18.761], [8.181, 11.957, 18.774], [8.181, 9.139, 18.741], [5.461, 20.439, 18.746], [5.464, 17.619, 18.76], [5.464, 14.786, 18.773], [5.464, 11.966, 18.758], [5.464, 9.145, 18.756], [9.538, 19.028, 21.002], [9.538, 16.205, 21.002], [9.538, 13.382, 21.002], [9.538, 10.558, 21.002], [9.538, 21.852, 21.002], [6.821, 19.028, 21.002], [6.821, 16.205, 21.002], [6.821, 13.382, 21.002], [6.821, 10.558, 21.002], [6.821, 21.852, 21.002], [12.255, 19.028, 21.002], [12.255, 16.205, 21.002], [12.255, 13.382, 21.002], [12.255, 10.558, 21.002], [12.255, 21.852, 21.002], [10.897, 20.44, 23.052], [10.897, 17.617, 23.052], [10.897, 14.793, 23.052], [10.897, 11.97, 23.052], [10.897, 9.146, 23.052], [8.18, 20.44, 23.052], [8.18, 17.617, 23.052], [8.18, 14.793, 23.052], [8.18, 11.97, 23.052], [8.18, 9.146, 23.052], [5.463, 20.44, 23.052], [5.463, 17.617, 23.052], [5.463, 14.793, 23.052], [5.463, 11.97, 23.052], [5.463, 9.146, 23.052]]}, "structure_relaxed_by_DFT": {"cell_angstrom": [[8.151, 0.0, 0.0], [0.0, 14.117, 0.0], [0.0, 0.0, 28.552]], "elements": ["F", "F", "F", "F", "F", "F", "F", "F", "Sr", "Sr", "Sr", "Sr", "Sr", "Sr", "Sr", "Sr", "F", "F", "F", "F", "F", "F", "F", "F", "F", "F", "F", "F", "F", "F", "F", "F", "Sr", "Sr", "Sr", "Sr", "Sr", "Sr", "Sr", "Sr", "F", "F", "F", "F", "F", "F", "F", "F", "F", "F", "F", "F", "F", "F", "F", "F", "Sr", "Sr", "Sr", "Sr", "Sr", "Sr", "Sr", "Sr", "F", "F", "F", "F", "F", "F", "F", "F", "Au", "Au", "Au", "Au", "Au", "Au", "Au", "Au", "Au", "Au", "Au", "Au", "Au", "Au", "Au", "Au", "Au", "Au", "Au", "Au", "Au", "Au", "Au", "Au", "Au", "Au", "Au", "Au", "Au", "Au", "Au", "Au", "Au", "Au", "Au", "Au", "Au", "Au", "Au", "Au", "Au", "Au", "Au", "Au", "Au", "Au", "Au", "Au", "Au", "Au", "Au", "Au", "Au", "Au", "Au", "Au", "Au", "Au", "Au", "Au"], "positions_angstrom": [[4.082, 9.411, 5.5], [6.12, 12.94, 5.5], [4.082, 2.352, 5.5], [6.12, 5.882, 5.5], [0.007, 9.411, 5.5], [2.044, 12.94, 5.5], [0.007, 2.352, 5.5], [2.044, 5.882, 5.5], [2.042, 8.235, 6.324], [4.08, 11.764, 6.324], [2.042, 1.176, 6.324], [4.08, 4.706, 6.324], [6.117, 8.235, 6.324], [0.004, 11.764, 6.324], [6.117, 1.176, 6.324], [0.004, 4.706, 6.324], [0.005, 7.059, 7.172], [2.043, 10.589, 7.172], [0.005, 0.001, 7.172], [2.043, 3.53, 7.172], [4.081, 7.059, 7.172], [6.118, 10.589, 7.172], [4.081, 0.001, 7.172], [6.118, 3.53, 7.172], [2.039, 8.234, 8.812], [4.077, 11.764, 8.812], [2.039, 1.176, 8.812], [4.077, 4.705, 8.812], [6.114, 8.234, 8.812], [0.002, 11.764, 8.812], [6.114, 1.176, 8.812], [0.002, 4.705, 8.812], [0.0, 7.059, 9.662], [2.038, 10.588, 9.662], [0.0, 0.0, 9.662], [2.038, 3.529, 9.662], [4.075, 7.059, 9.662], [6.113, 10.588, 9.662], [4.075, 0.0, 9.662], [6.113, 3.529, 9.662], [4.076, 9.407, 10.521], [6.113, 12.939, 10.52], [4.076, 2.352, 10.519], [6.113, 5.884, 10.518], [0.001, 9.412, 10.52], [2.039, 12.939, 10.52], [0.001, 2.357, 10.517], [2.039, 5.884, 10.518], [0.002, 7.061, 12.157], [2.046, 10.579, 12.161], [0.002, 14.122, 12.154], [2.047, 3.539, 12.159], [4.076, 7.056, 12.166], [6.107, 10.579, 12.16], [4.076, 14.118, 12.162], [6.106, 3.539, 12.158], [4.077, 9.409, 13.013], [6.116, 12.941, 13.012], [4.077, 2.348, 13.008], [6.118, 5.885, 13.002], [8.151, 9.419, 13.007], [2.037, 12.94, 13.011], [8.152, 2.357, 13.001], [2.034, 5.884, 13.003], [2.028, 8.224, 13.816], [4.077, 11.759, 13.806], [2.03, 1.19, 13.798], [4.077, 4.714, 13.829], [6.125, 8.224, 13.814], [0.001, 11.76, 13.778], [6.123, 1.19, 13.797], [0.0, 4.712, 13.799], [9.539, 19.011, 16.514], [9.537, 16.191, 16.494], [9.532, 13.365, 16.538], [9.537, 10.548, 16.504], [9.537, 21.837, 16.478], [6.821, 19.014, 16.51], [6.819, 16.193, 16.498], [6.815, 13.368, 16.538], [6.82, 10.55, 16.504], [6.82, 21.84, 16.48], [12.255, 19.04, 16.476], [12.253, 16.208, 16.555], [12.249, 13.395, 16.5], [12.254, 10.564, 16.508], [12.254, 21.864, 16.514], [10.896, 20.437, 18.698], [10.894, 17.618, 18.711], [10.893, 14.788, 18.725], [10.895, 11.964, 18.714], [10.894, 9.142, 18.711], [8.179, 20.437, 18.701], [8.178, 17.604, 18.708], [8.177, 14.787, 18.712], [8.177, 11.954, 18.732], [8.178, 9.132, 18.692], [5.462, 20.438, 18.697], [5.462, 17.62, 18.71], [5.46, 14.789, 18.727], [5.459, 11.964, 18.713], [5.463, 9.143, 18.712], [9.539, 19.025, 20.908], [9.539, 16.201, 20.908], [9.539, 13.378, 20.908], [9.539, 10.554, 20.908], [9.539, 21.848, 20.908], [6.822, 19.025, 20.908], [6.822, 16.201, 20.908], [6.822, 13.378, 20.908], [6.822, 10.554, 20.908], [6.822, 21.848, 20.908], [12.255, 19.025, 20.908], [12.255, 16.201, 20.908], [12.255, 13.378, 20.908], [12.255, 10.554, 20.908], [12.255, 21.848, 20.908], [10.897, 20.436, 22.958], [10.897, 17.613, 22.958], [10.897, 14.79, 22.958], [10.897, 11.966, 22.958], [10.897, 9.143, 22.958], [8.18, 20.436, 22.958], [8.18, 17.613, 22.958], [8.18, 14.79, 22.958], [8.18, 11.966, 22.958], [8.18, 9.143, 22.958], [5.463, 20.436, 22.958], [5.463, 17.613, 22.958], [5.463, 14.79, 22.958], [5.463, 11.966, 22.958], [5.463, 9.143, 22.958]]}, "run_times": ["search of a film's placings with PET-MAD (132 atoms): 57 s on 16 vCPUs (AMD EPYC).", "r²SCAN+rVV10 relaxation of a slab, 5 runs (60 to 132 atoms): 43 to 266 s each on 16 vCPUs (AMD EPYC, Intel Xeon).", "r²SCAN+rVV10 levels of a slab (132 atoms): 113 s on 16 vCPUs (AMD EPYC)."]}